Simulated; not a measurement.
{"series": "A molecule breaks one of a surface atom's bonds (the proton's relay: none; the surface: α-cristobalite SiO₂(101) with 4.9 single silanols per nm²; the site: 1; the bond: to *O (a back bond); the atom's end groups: F(CH₃)₂; the atom's bonds to the solid: 1; the added atom: Si through O)", "what_changes": "the etchant", "about": "These values are gathered from the members' own records, and the series may have further members that aren't given here. A pair of members is compared in the methods that have both. The methods disagree on it if two put it in opposite orders, each by more than any stated margin, and it's otherwise too close to tell if one is within that margin. Signs are counted likewise. A percentage is null where the mean size is within the margin. Agreement between methods doesn't show that they're right.", "quantities": [{"quantity": "the barrier from the lowest earlier minimum on the surface to the saddle, in eV", "methods_and_checks": ["Plane-wave PAW DFT on slabs in VASP 6.6.1, with no zero-point terms. A learned potential proposed the structures, r²SCAN+rVV10 converged them, and any other method is a single point on those. Where 17 saddles from the same search were set against experiments, mostly for small molecules on silicon and metals, r²SCAN+rVV10's energy from the gas was off by 0.38 eV on average (70% of their mean size), and too low in 16. Against seven measured activation energies of eliminations from silanes, halodisilanes and germanes in the gas, r²SCAN+rVV10 with zero-point terms was off by 0.18 eV on average (8%), and missed our mark on the changes between like reactions (0.28 eV off, or about 100% of their mean size). On those molecules ωB97M-V (7%) and CCSD(T) (5%) met our marks. The highest step of one atom's removal didn't predict the measured activation energies of eight whole etches of Si and SiO₂, and missed our mark. Three of those, all by halogens or their atoms, had a stage for which no path to a stable product was found, and the other five were off by 0.8 eV on average (about 80%). These checks, and any counts of repeated searches, are from calculations in our DFT code, another code. The quickest 26 of 28 steps that were searched afresh in both codes had the same sort of outcome, though in one a search found only a part of the path. Their r²SCAN+rVV10 barriers and other energies differed by a mean 0.018 eV (under 2%), and by at most 0.05 eV but for two reaction energies (0.13 and 0.28 eV), whose searches probably found different products. The other 2 weren't compared. RPBE has no dispersion term, so can put a state that dispersion binds, as it does a large adsorbed molecule, far too high. The methods' agreement is therefore also counted without it. A value “on a cluster” is a hybrid's on the slab, corrected to the named method on a cluster that is cut from it, and so isn't independent of that hybrid's."], "members": [{"member": "HCl", "r²SCAN+rVV10": 1.31, "HSE06-D3(BJ)": 1.36, "rev-vdW-DF2": 1.24, "RPBE": 1.3}, {"member": "HF", "note": "Its own record lists a doubt.", "r²SCAN+rVV10": 1.32, "HSE06-D3(BJ)": 1.43, "rev-vdW-DF2": 1.27, "RPBE": 1.39}, {"member": "H₂O", "r²SCAN+rVV10": 1.56, "CCSD(T) on a cluster": 1.72, "HSE06-D3(BJ)": 1.6, "rev-vdW-DF2": 1.45, "RPBE": 1.55, "ωB97M-V on a cluster": 1.63}], "agreement": {"margin": 0.03, "all methods but RPBE and CCSD(T) on a cluster and ωB97M-V on a cluster": {"on_each_member's_sign": {"agree": 3, "disagree": 0}, "on_each_pair's_order": {"agree": 2, "disagree": 0, "too_close_to_tell": 1}}, "all methods": {"on_each_member's_sign": {"agree": 3, "disagree": 0}, "on_each_pair's_order": {"agree": 2, "disagree": 0, "too_close_to_tell": 1}}, "HSE06-D3(BJ) against r²SCAN+rVV10": {"on_each_member's_sign": {"agree": 3, "disagree": 0}, "on_each_pair's_order": {"agree": 2, "disagree": 0, "too_close_to_tell": 1}, "mean_difference": 0.0667, "mean_absolute_difference_as_percent_of_the_mean_size": 4.8, "mean_absolute_difference_in_changes_between_members_as_percent_of_their_mean_size": 28.0}, "rev-vdW-DF2 against r²SCAN+rVV10": {"on_each_member's_sign": {"agree": 3, "disagree": 0}, "on_each_pair's_order": {"agree": 2, "disagree": 0, "too_close_to_tell": 1}, "mean_difference": -0.0767, "mean_absolute_difference_as_percent_of_the_mean_size": 5.5, "mean_absolute_difference_in_changes_between_members_as_percent_of_their_mean_size": 24.0}, "RPBE against r²SCAN+rVV10": {"on_each_member's_sign": {"agree": 3, "disagree": 0}, "on_each_pair's_order": {"agree": 2, "disagree": 0, "too_close_to_tell": 1}, "mean_difference": 0.0167, "mean_absolute_difference_as_percent_of_the_mean_size": 2.1, "mean_absolute_difference_in_changes_between_members_as_percent_of_their_mean_size": 32.0}}}, {"quantity": "the largest rise on the whole way from the reactants to the products, any desorption included, in eV", "methods_and_checks": ["Plane-wave PAW DFT on slabs in VASP 6.6.1, with no zero-point terms. A learned potential proposed the structures, r²SCAN+rVV10 converged them, and any other method is a single point on those. Where 17 saddles from the same search were set against experiments, mostly for small molecules on silicon and metals, r²SCAN+rVV10's energy from the gas was off by 0.38 eV on average (70% of their mean size), and too low in 16. Against seven measured activation energies of eliminations from silanes, halodisilanes and germanes in the gas, r²SCAN+rVV10 with zero-point terms was off by 0.18 eV on average (8%), and missed our mark on the changes between like reactions (0.28 eV off, or about 100% of their mean size). On those molecules ωB97M-V (7%) and CCSD(T) (5%) met our marks. The highest step of one atom's removal didn't predict the measured activation energies of eight whole etches of Si and SiO₂, and missed our mark. Three of those, all by halogens or their atoms, had a stage for which no path to a stable product was found, and the other five were off by 0.8 eV on average (about 80%). These checks, and any counts of repeated searches, are from calculations in our DFT code, another code. The quickest 26 of 28 steps that were searched afresh in both codes had the same sort of outcome, though in one a search found only a part of the path. Their r²SCAN+rVV10 barriers and other energies differed by a mean 0.018 eV (under 2%), and by at most 0.05 eV but for two reaction energies (0.13 and 0.28 eV), whose searches probably found different products. The other 2 weren't compared. RPBE has no dispersion term, so can put a state that dispersion binds, as it does a large adsorbed molecule, far too high. The methods' agreement is therefore also counted without it. A value “on a cluster” is a hybrid's on the slab, corrected to the named method on a cluster that is cut from it, and so isn't independent of that hybrid's."], "members": [{"member": "HCl", "r²SCAN+rVV10": 1.31, "HSE06-D3(BJ)": 1.36, "rev-vdW-DF2": 1.24, "RPBE": 1.3}, {"member": "HF", "note": "Its own record lists a doubt.", "r²SCAN+rVV10": 1.32, "HSE06-D3(BJ)": 1.43, "rev-vdW-DF2": 1.27, "RPBE": 1.39}, {"member": "H₂O", "r²SCAN+rVV10": 1.56, "CCSD(T) on a cluster": 1.72, "HSE06-D3(BJ)": 1.6, "rev-vdW-DF2": 1.45, "RPBE": 1.55, "ωB97M-V on a cluster": 1.63}], "agreement": {"margin": 0.03, "all methods but RPBE and CCSD(T) on a cluster and ωB97M-V on a cluster": {"on_each_member's_sign": {"agree": 3, "disagree": 0}, "on_each_pair's_order": {"agree": 2, "disagree": 0, "too_close_to_tell": 1}}, "all methods": {"on_each_member's_sign": {"agree": 3, "disagree": 0}, "on_each_pair's_order": {"agree": 2, "disagree": 0, "too_close_to_tell": 1}}, "HSE06-D3(BJ) against r²SCAN+rVV10": {"on_each_member's_sign": {"agree": 3, "disagree": 0}, "on_each_pair's_order": {"agree": 2, "disagree": 0, "too_close_to_tell": 1}, "mean_difference": 0.0667, "mean_absolute_difference_as_percent_of_the_mean_size": 4.8, "mean_absolute_difference_in_changes_between_members_as_percent_of_their_mean_size": 28.0}, "rev-vdW-DF2 against r²SCAN+rVV10": {"on_each_member's_sign": {"agree": 3, "disagree": 0}, "on_each_pair's_order": {"agree": 2, "disagree": 0, "too_close_to_tell": 1}, "mean_difference": -0.0767, "mean_absolute_difference_as_percent_of_the_mean_size": 5.5, "mean_absolute_difference_in_changes_between_members_as_percent_of_their_mean_size": 24.0}, "RPBE against r²SCAN+rVV10": {"on_each_member's_sign": {"agree": 3, "disagree": 0}, "on_each_pair's_order": {"agree": 2, "disagree": 0, "too_close_to_tell": 1}, "mean_difference": 0.0167, "mean_absolute_difference_as_percent_of_the_mean_size": 2.1, "mean_absolute_difference_in_changes_between_members_as_percent_of_their_mean_size": 32.0}}}, {"quantity": "the saddle's energy from the gas, in eV", "methods_and_checks": ["Plane-wave PAW DFT on slabs in VASP 6.6.1, with no zero-point terms. A learned potential proposed the structures, r²SCAN+rVV10 converged them, and any other method is a single point on those. Where 17 saddles from the same search were set against experiments, mostly for small molecules on silicon and metals, r²SCAN+rVV10's energy from the gas was off by 0.38 eV on average (70% of their mean size), and too low in 16. Against seven measured activation energies of eliminations from silanes, halodisilanes and germanes in the gas, r²SCAN+rVV10 with zero-point terms was off by 0.18 eV on average (8%), and missed our mark on the changes between like reactions (0.28 eV off, or about 100% of their mean size). On those molecules ωB97M-V (7%) and CCSD(T) (5%) met our marks. The highest step of one atom's removal didn't predict the measured activation energies of eight whole etches of Si and SiO₂, and missed our mark. Three of those, all by halogens or their atoms, had a stage for which no path to a stable product was found, and the other five were off by 0.8 eV on average (about 80%). These checks, and any counts of repeated searches, are from calculations in our DFT code, another code. The quickest 26 of 28 steps that were searched afresh in both codes had the same sort of outcome, though in one a search found only a part of the path. Their r²SCAN+rVV10 barriers and other energies differed by a mean 0.018 eV (under 2%), and by at most 0.05 eV but for two reaction energies (0.13 and 0.28 eV), whose searches probably found different products. The other 2 weren't compared. RPBE has no dispersion term, so can put a state that dispersion binds, as it does a large adsorbed molecule, far too high. The methods' agreement is therefore also counted without it. A value “on a cluster” is a hybrid's on the slab, corrected to the named method on a cluster that is cut from it, and so isn't independent of that hybrid's."], "members": [{"member": "HCl", "r²SCAN+rVV10": 0.8, "CCSD(T) on a cluster": 0.99, "HSE06-D3(BJ)": 0.84, "rev-vdW-DF2": 0.77, "RPBE": 1.16, "ωB97M-V on a cluster": 0.86}, {"member": "HF", "note": "Its own record lists a doubt.", "r²SCAN+rVV10": 0.52, "CCSD(T) on a cluster": 0.8, "HSE06-D3(BJ)": 0.67, "rev-vdW-DF2": 0.54, "RPBE": 0.93, "ωB97M-V on a cluster": 0.66}, {"member": "H₂O", "r²SCAN+rVV10": 0.85, "CCSD(T) on a cluster": 1.08, "HSE06-D3(BJ)": 0.96, "rev-vdW-DF2": 0.82, "RPBE": 1.35, "ωB97M-V on a cluster": 0.98}], "agreement": {"margin": 0.03, "all methods but CCSD(T) on a cluster and RPBE and ωB97M-V on a cluster": {"on_each_member's_sign": {"agree": 3, "disagree": 0}, "on_each_pair's_order": {"agree": 3, "disagree": 0}}, "all methods": {"on_each_member's_sign": {"agree": 3, "disagree": 0}, "on_each_pair's_order": {"agree": 3, "disagree": 0}}, "HSE06-D3(BJ) against r²SCAN+rVV10": {"on_each_member's_sign": {"agree": 3, "disagree": 0}, "on_each_pair's_order": {"agree": 3, "disagree": 0}, "mean_difference": 0.1, "mean_absolute_difference_as_percent_of_the_mean_size": 13.8, "mean_absolute_difference_in_changes_between_members_as_percent_of_their_mean_size": 33.3}, "rev-vdW-DF2 against r²SCAN+rVV10": {"on_each_member's_sign": {"agree": 3, "disagree": 0}, "on_each_pair's_order": {"agree": 3, "disagree": 0}, "mean_difference": -0.0133, "mean_absolute_difference_as_percent_of_the_mean_size": 3.7, "mean_absolute_difference_in_changes_between_members_as_percent_of_their_mean_size": 15.2}, "CCSD(T) on a cluster against r²SCAN+rVV10": {"on_each_member's_sign": {"agree": 3, "disagree": 0}, "on_each_pair's_order": {"agree": 3, "disagree": 0}, "mean_difference": 0.233, "mean_absolute_difference_as_percent_of_the_mean_size": 32.3, "mean_absolute_difference_in_changes_between_members_as_percent_of_their_mean_size": 27.3}, "RPBE against r²SCAN+rVV10": {"on_each_member's_sign": {"agree": 3, "disagree": 0}, "on_each_pair's_order": {"agree": 3, "disagree": 0}, "mean_difference": 0.423, "mean_absolute_difference_as_percent_of_the_mean_size": 58.5, "mean_absolute_difference_in_changes_between_members_as_percent_of_their_mean_size": 42.4}, "ωB97M-V on a cluster against r²SCAN+rVV10": {"on_each_member's_sign": {"agree": 3, "disagree": 0}, "on_each_pair's_order": {"agree": 3, "disagree": 0}, "mean_difference": 0.11, "mean_absolute_difference_as_percent_of_the_mean_size": 15.2, "mean_absolute_difference_in_changes_between_members_as_percent_of_their_mean_size": 24.2}}}, {"quantity": "the adsorption energy, in eV", "methods_and_checks": ["Plane-wave PAW DFT on slabs in VASP 6.6.1, with no zero-point terms. A learned potential proposed the structures, r²SCAN+rVV10 converged them, and any other method is a single point on those. Where 17 saddles from the same search were set against experiments, mostly for small molecules on silicon and metals, r²SCAN+rVV10's energy from the gas was off by 0.38 eV on average (70% of their mean size), and too low in 16. Against seven measured activation energies of eliminations from silanes, halodisilanes and germanes in the gas, r²SCAN+rVV10 with zero-point terms was off by 0.18 eV on average (8%), and missed our mark on the changes between like reactions (0.28 eV off, or about 100% of their mean size). On those molecules ωB97M-V (7%) and CCSD(T) (5%) met our marks. The highest step of one atom's removal didn't predict the measured activation energies of eight whole etches of Si and SiO₂, and missed our mark. Three of those, all by halogens or their atoms, had a stage for which no path to a stable product was found, and the other five were off by 0.8 eV on average (about 80%). These checks, and any counts of repeated searches, are from calculations in our DFT code, another code. The quickest 26 of 28 steps that were searched afresh in both codes had the same sort of outcome, though in one a search found only a part of the path. Their r²SCAN+rVV10 barriers and other energies differed by a mean 0.018 eV (under 2%), and by at most 0.05 eV but for two reaction energies (0.13 and 0.28 eV), whose searches probably found different products. The other 2 weren't compared. RPBE has no dispersion term, so can put a state that dispersion binds, as it does a large adsorbed molecule, far too high. The methods' agreement is therefore also counted without it. A value “on a cluster” is a hybrid's on the slab, corrected to the named method on a cluster that is cut from it, and so isn't independent of that hybrid's."], "members": [{"member": "HCl", "r²SCAN+rVV10": -0.51, "HSE06-D3(BJ)": -0.53, "rev-vdW-DF2": -0.47, "RPBE": -0.14}, {"member": "HF", "note": "Its own record lists a doubt.", "r²SCAN+rVV10": -0.8, "HSE06-D3(BJ)": -0.76, "rev-vdW-DF2": -0.73, "RPBE": -0.46}, {"member": "H₂O", "r²SCAN+rVV10": -0.71, "CCSD(T) on a cluster": -0.64, "HSE06-D3(BJ)": -0.65, "rev-vdW-DF2": -0.63, "RPBE": -0.2, "ωB97M-V on a cluster": -0.65}], "agreement": {"margin": 0.03, "all methods but RPBE and CCSD(T) on a cluster and ωB97M-V on a cluster": {"on_each_member's_sign": {"agree": 3, "disagree": 0}, "on_each_pair's_order": {"agree": 3, "disagree": 0}}, "all methods": {"on_each_member's_sign": {"agree": 3, "disagree": 0}, "on_each_pair's_order": {"agree": 3, "disagree": 0}}, "HSE06-D3(BJ) against r²SCAN+rVV10": {"on_each_member's_sign": {"agree": 3, "disagree": 0}, "on_each_pair's_order": {"agree": 3, "disagree": 0}, "mean_difference": 0.0267, "mean_absolute_difference_as_percent_of_the_mean_size": 5.9, "mean_absolute_difference_in_changes_between_members_as_percent_of_their_mean_size": 27.6}, "rev-vdW-DF2 against r²SCAN+rVV10": {"on_each_member's_sign": {"agree": 3, "disagree": 0}, "on_each_pair's_order": {"agree": 3, "disagree": 0}, "mean_difference": 0.0633, "mean_absolute_difference_as_percent_of_the_mean_size": 9.4, "mean_absolute_difference_in_changes_between_members_as_percent_of_their_mean_size": 13.8}, "RPBE against r²SCAN+rVV10": {"on_each_member's_sign": {"agree": 3, "disagree": 0}, "on_each_pair's_order": {"agree": 3, "disagree": 0}, "mean_difference": 0.407, "mean_absolute_difference_as_percent_of_the_mean_size": 60.4, "mean_absolute_difference_in_changes_between_members_as_percent_of_their_mean_size": 58.6}}}, {"quantity": "the reaction energy, in eV", "methods_and_checks": ["Plane-wave PAW DFT on slabs in VASP 6.6.1, with no zero-point terms. A learned potential proposed the structures, r²SCAN+rVV10 converged them, and any other method is a single point on those. Where 17 saddles from the same search were set against experiments, mostly for small molecules on silicon and metals, r²SCAN+rVV10's energy from the gas was off by 0.38 eV on average (70% of their mean size), and too low in 16. Against seven measured activation energies of eliminations from silanes, halodisilanes and germanes in the gas, r²SCAN+rVV10 with zero-point terms was off by 0.18 eV on average (8%), and missed our mark on the changes between like reactions (0.28 eV off, or about 100% of their mean size). On those molecules ωB97M-V (7%) and CCSD(T) (5%) met our marks. The highest step of one atom's removal didn't predict the measured activation energies of eight whole etches of Si and SiO₂, and missed our mark. Three of those, all by halogens or their atoms, had a stage for which no path to a stable product was found, and the other five were off by 0.8 eV on average (about 80%). These checks, and any counts of repeated searches, are from calculations in our DFT code, another code. The quickest 26 of 28 steps that were searched afresh in both codes had the same sort of outcome, though in one a search found only a part of the path. Their r²SCAN+rVV10 barriers and other energies differed by a mean 0.018 eV (under 2%), and by at most 0.05 eV but for two reaction energies (0.13 and 0.28 eV), whose searches probably found different products. The other 2 weren't compared. RPBE has no dispersion term, so can put a state that dispersion binds, as it does a large adsorbed molecule, far too high. The methods' agreement is therefore also counted without it. A value “on a cluster” is a hybrid's on the slab, corrected to the named method on a cluster that is cut from it, and so isn't independent of that hybrid's."], "members": [{"member": "HCl", "r²SCAN+rVV10": 0.44, "CCSD(T) on a cluster": 0.59, "HSE06-D3(BJ)": 0.48, "rev-vdW-DF2": 0.4, "RPBE": 0.09, "ωB97M-V on a cluster": 0.53}, {"member": "HF", "note": "Its own record lists a doubt.", "r²SCAN+rVV10": -0.07, "CCSD(T) on a cluster": 0.06, "HSE06-D3(BJ)": 0.06, "rev-vdW-DF2": -0.05, "RPBE": -0.36, "ωB97M-V on a cluster": 0.03}, {"member": "H₂O", "r²SCAN+rVV10": 0.43, "CCSD(T) on a cluster": 0.55, "HSE06-D3(BJ)": 0.53, "rev-vdW-DF2": 0.42, "RPBE": 0.15, "ωB97M-V on a cluster": 0.52}], "agreement": {"margin": 0.03, "all methods but CCSD(T) on a cluster and RPBE and ωB97M-V on a cluster": {"on_each_member's_sign": {"agree": 2, "disagree": 1}, "on_each_pair's_order": {"agree": 2, "disagree": 0, "too_close_to_tell": 1}}, "all methods": {"on_each_member's_sign": {"agree": 2, "disagree": 1}, "on_each_pair's_order": {"agree": 2, "disagree": 1}}, "HSE06-D3(BJ) against r²SCAN+rVV10": {"on_each_member's_sign": {"agree": 2, "disagree": 1}, "on_each_pair's_order": {"agree": 2, "disagree": 0, "too_close_to_tell": 1}, "mean_difference": 0.09, "mean_absolute_difference_as_percent_of_the_mean_size": 28.7, "mean_absolute_difference_in_changes_between_members_as_percent_of_their_mean_size": 17.6}, "rev-vdW-DF2 against r²SCAN+rVV10": {"on_each_member's_sign": {"agree": 3, "disagree": 0}, "on_each_pair's_order": {"agree": 2, "disagree": 0, "too_close_to_tell": 1}, "mean_difference": -0.01, "mean_absolute_difference_as_percent_of_the_mean_size": 7.4, "mean_absolute_difference_in_changes_between_members_as_percent_of_their_mean_size": 11.8}, "CCSD(T) on a cluster against r²SCAN+rVV10": {"on_each_member's_sign": {"agree": 2, "disagree": 1}, "on_each_pair's_order": {"agree": 2, "disagree": 0, "too_close_to_tell": 1}, "mean_difference": 0.133, "mean_absolute_difference_as_percent_of_the_mean_size": 42.6, "mean_absolute_difference_in_changes_between_members_as_percent_of_their_mean_size": 5.9}, "RPBE against r²SCAN+rVV10": {"on_each_member's_sign": {"agree": 3, "disagree": 0}, "on_each_pair's_order": {"agree": 2, "disagree": 0, "too_close_to_tell": 1}, "mean_difference": -0.307, "mean_absolute_difference_as_percent_of_the_mean_size": 97.9, "mean_absolute_difference_in_changes_between_members_as_percent_of_their_mean_size": 13.7}, "ωB97M-V on a cluster against r²SCAN+rVV10": {"on_each_member's_sign": {"agree": 2, "disagree": 0, "too_close_to_tell": 1}, "on_each_pair's_order": {"agree": 2, "disagree": 0, "too_close_to_tell": 1}, "mean_difference": 0.0933, "mean_absolute_difference_as_percent_of_the_mean_size": 29.8, "mean_absolute_difference_in_changes_between_members_as_percent_of_their_mean_size": 2.0}}}]}